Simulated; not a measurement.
{"formula": "KGdGeS4", "space_group": "P2_1", "property": "surface energy and band edges", "of": {"face": "(1 0 -4)", "termination": "K (out of K2Gd2), with S at 0.46 Å, half a plane of K2Gd2 at 2.16 Å, Ge at 2.28 Å, 3 S at 2.44 Å, S at 2.59 Å, 3 S at 3.99 Å, Ge at 4.15 Å, KGd2 (out of K2Gd2) at 4.28 Å and Ge at 4.41 Å beneath it as cut"}, "method": {"name": "r²SCAN+rVV10 on a slab, with HSE06 for the band edges that are marked so", "program": "dft", "known_error": "Magnets with a gap are untested, and on ten faces of other crystals ionisation energies were on average 0.8 eV too low in r²SCAN and 0.4 eV off in HSE06, and up to 1.7 and 1.1 too low."}, "notes": ["The slab was started in the crystal's magnetic order, and no other was tried at the face.", "The band edges are the crystal's own, and leave out the face's states in the gap.", "The moments are sizes, for each element's outermost atoms, however deep those lie. Each is within a sphere whose radius is about 0.4 of its atom's shortest bond, so a change in that bond at the face changes the value by that alone.", "The cut isn't flat, but goes round some atoms.", "The cut breaks 12.1 K–S (3.18 to 3.44 Å) and 2.4 Gd–S (2.84 to 2.90 Å) bonds per nm², for the two new faces together.", "The slab's atoms weren't shaken in DFT, so any distortion that orders the orbitals at the face may have been missed. In our tests with a U on six faces whose ions have a choice of orbitals, shaking lowered two surface energies, by 12 and 23%.", "The slab is bare and stoichiometric. A learned potential (PET-OMat, with Tb for Gd) chose its cut and starting positions, from which r²SCAN+rVV10 relaxed it, with its middle held. A reconstruction may have been missed.", "The remaining notes are on the crystal's structure and ground state.", "The gap in r²SCAN+rVV10 is typically 20 to 30% too narrow, by our tests.", "r²SCAN+rVV10 can choose the wrong magnetic order, or give one to a crystal that really has none."], "caution": "The crystal's structure or ground state is in some doubt; see the notes after the results.", "values": {"surface_energy_J_per_m2": 0.38, "ionisation_energy_eV": 4.25, "electron_affinity_eV": 1.53, "ionisation_energy_hse06_eV": 4.6, "electron_affinity_hse06_eV": 1.18, "gap_at_face_eV": 2.46, "empty_surface_states_below_conduction_bottom_eV": 0.26, "tensile_surface_stress_averaged_over_directions_N_per_m": -0.1, "outer_atoms_move_out_from_slab_middle_A": {"K": -0.19}, "moment_within_spheres_of_topmost_atoms_μB": {"Gd": 6.95}, "their_moment_within_spheres_in_the_crystal_μB": {"Gd": 6.98}}, "structure": {"cell": {"a": 6.497, "b": 6.655, "c": 8.528, "beta": 107.82}, "sites": [["K", "2a", 0.2378, 0, 0.437], ["Gd", "2a", 0.2701, 0.0151, 0.9472], ["Ge", "2a", 0.2788, 0.4811, 0.1794], ["S", "2a", 0.0785, 0.4787, 0.3428], ["S", "2a", 0.0707, 0.4206, 0.9252], ["S", "2a", 0.4726, 0.7418, 0.7749], ["S", "2a", 0.4847, 0.7519, 0.2085]], "relaxed_in": "r²SCAN+rVV10", "starting_structure": "a calculated one from the Materials Project", "slab": {"atoms": 112, "thickness_A": 17.1, "surface_cell": {"a": 6.66, "b": 24.75, "gamma": 90.0}}}, "ground_state": {"method": "r²SCAN+rVV10", "program": "dft", "energy_above_hull_meV_per_atom": 0, "magnetic_order": "antiferromagnetic", "kind_of_order_is_decided_in_this_method": false}, "notes_on_the_results": {"notes": ["The remaining notes are on the crystal's structure and ground state.", "The magnetic order is undecided, since the lowest states are too close to rank with confidence.", "The gap depends on the order: in r²SCAN+rVV10 and on the same k-points, another state, with a net moment of 7.0 μB per formula unit, has a gap that is 0.08 eV narrower."]}, "run_times": {"this_property": ["The learned potential PET-OMat, first guess at the structure, which DFT may not use (14 atoms): 8 s on 4 vCPUs (Intel Xeon).", "The learned potential PET-OMat, screening and relaxations of candidate slabs, 5 runs (at most 96 atoms): from 53 s (1 face) to 4.5 min (13 faces) on 16 vCPUs, summing to 10 min.", "r²SCAN+rVV10 relaxation in a fixed cell, 6 runs (spin-polarised, cell with vacuum): from 39 s (42 atoms, 9 k-points, 4 steps) to 5.5 min (112 atoms, 3 k-points, 5 steps) on 16 vCPUs, summing to 13 min.", "r²SCAN+rVV10 single point, 20 runs (spin-polarised): from 9 s (14 atoms, 48 k-points) to 12 min (56 atoms, 45 k-points, cell with vacuum) on 16 vCPUs, summing to 45 min.", "r²SCAN+rVV10 single point with band energies, 4 runs (spin-polarised): from 29 s (14 atoms, 24 k-points, bands at 1 k-point) to 10 min (112 atoms, 4 k-points, bands at 11 k-points, cell with vacuum) on 16 vCPUs (Intel Xeon), summing to 19 min.", "HSE06 single point with band energies (14 atoms, 24 k-points, bands at 1 k-point, spin-polarised): 61 s on 16 vCPUs (Intel Xeon).", "HSE06 single point, 3 runs (spin-polarised, cell with vacuum): from 93 s (28 atoms, 4 k-points) to 9.8 min (70 atoms, 2 k-points) on 16 vCPUs, summing to 13 min.", "Together these used 27 vCPU-hours.", "These runs were for 5 cuts of its faces together."]}}